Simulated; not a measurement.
{"formula": "BaSc2Si3O10", "space_group": "P2_1/m", "property": "lattice thermal conductivity", "of": {"temperature_K": 300}, "method": {"name": "the phonons' Boltzmann equation with three-phonon, four-phonon and isotope scattering, and wave-like tunnelling between branches, on forces from r²SCAN", "program": "The DFT code, phono3py 4.13 and FourPhonon 1.3, with our own scripts for the force constants", "known_error": "In our test of r²SCAN near 300 K on 44 crystals that are bonded in three dimensions, it lay typically 13% above single crystals' measured values and 50% above polycrystals', and one in ten was off by a factor of 2."}, "notes": ["The conductivity is a mean over directions, for the perfect lattice as it is at 0 K, whether or not that survives to this temperature.", "The force constants were fitted to the forces in 70 randomly displaced supercells, with Born charges found by perturbation theory with r²SCAN.", "The strongest bonds set the cubic forces' share, which says little of a loosely held atom.", "The carriers' medians are weighted by the heat that each mode carries, and that of the free path needn't be the product of the other two. These medians follow whichever modes still carry the heat, so more scattering can raise them.", "Branches are counted from the lowest at each wavevector.", "The phonons' mesh has 147 wavevectors, and a listed mode's share of the heat is that of all its equivalent wavevectors together. The modes nearest Γ also stand for the longer waves that the mesh misses, so their shares, and those of the lowest frequencies, depend on the mesh.", "Tunnelling between branches is in the conductivity, and is left out of the shares of the heat and of the medians.", "The grains' walls are taken to scatter every phonon. The values by axis within one grain have the bulk crystal's tunnelling.", "An element's sites are numbered in the order in which the structure lists them.", "Wavevectors q are in the reciprocal axes of the conventional cell.", "The remaining notes are on the crystal's structure and ground state.", "The gap in r²SCAN is typically 20 to 30% too narrow, by our tests."], "values": {"conductivity_W_per_m_K": 4.2, "conductivity_by_axis_W_per_m_K": {"a": 4.4, "b": 3.5, "c": 4.8}, "principal_conductivities_W_per_m_K": [3.5, 4.3, 4.8], "isotopically_pure_conductivity_W_per_m_K": 4.2, "conductivity_in_100_nm_grains_W_per_m_K": 3.0, "conductivity_by_axis_within_one_100_nm_grain_W_per_m_K": {"a": 3.1, "b": 2.7, "c": 3.2}, "frequency_below_which_heat_is_carried_in_100_nm_grains_cm-1": {"50%": 78, "90%": 341}, "percent_of_heat_by_the_lowest_three_branches_in_100_nm_grains": 49, "lattice_thermal_diffusivity_mm2_per_s": 1.9, "isochoric_heat_capacity_MJ_per_m3_K": 2.25, "heat_carriers": {"median_free_path_nm": 40, "median_speed_km_per_s": 3.0, "median_lifetime_ps": 13, "percent_of_heat_capacity_that_carries_half_the_heat": 0.56}, "frequency_below_which_heat_is_carried_cm-1": {"50%": 57, "90%": 256}, "percent_of_heat_by_frequency_cm-1": {"0 to 50": 39, "50 to 100": 32, "100 to 150": 9, "150 to 200": 6, "200 to 250": 4, "250 to 300": 2, "300 to 350": 2, "350 to 400": 2, "over 400": 5}, "percent_of_heat_by_branch": {"1": 27, "2": 24, "3": 13, "4": 3, "5": 3, "6": 1, "7 to 96": 28}, "modes_that_carry_the_most_heat": [{"branch": 1, "at": "q = (1/7, 0, 0)", "equivalent_wavevectors": 2, "frequency_cm-1": 38, "speed_km_per_s": 3.9, "lifetime_ps": 55, "percent_of_heat": 5.9}, {"branch": 2, "at": "q = (0, 0, 1/7)", "equivalent_wavevectors": 2, "frequency_cm-1": 30, "speed_km_per_s": 3.9, "lifetime_ps": 67, "percent_of_heat": 5.7}, {"branch": 3, "at": "q = (0, 0, 1/7)", "equivalent_wavevectors": 2, "frequency_cm-1": 56, "speed_km_per_s": 6.7, "lifetime_ps": 20, "percent_of_heat": 5.0}, {"branch": 1, "at": "q = (0, 0, 1/7)", "equivalent_wavevectors": 2, "frequency_cm-1": 25, "speed_km_per_s": 3.4, "lifetime_ps": 53, "percent_of_heat": 3.3}, {"branch": 2, "at": "q = (1/7, 1/3, 0)", "equivalent_wavevectors": 4, "frequency_cm-1": 47, "speed_km_per_s": 3.5, "lifetime_ps": 21, "percent_of_heat": 3.1}, {"branch": 1, "at": "q = (0, 1/3, 1/7)", "equivalent_wavevectors": 4, "frequency_cm-1": 44, "speed_km_per_s": 3.6, "lifetime_ps": 18, "percent_of_heat": 3.0}, {"branch": 2, "at": "q = (0, 1/3, 1/7)", "equivalent_wavevectors": 4, "frequency_cm-1": 49, "speed_km_per_s": 4.0, "lifetime_ps": 13, "percent_of_heat": 2.7}, {"branch": 1, "at": "q = (0, 1/3, 0)", "equivalent_wavevectors": 2, "frequency_cm-1": 29, "speed_km_per_s": 3.3, "lifetime_ps": 27, "percent_of_heat": 2.5}], "heat_capacity_weighted_anharmonic_linewidth_percent_of_frequency": 1.6, "cubic_forces_at_classical_thermal_displacements_percent_of_harmonic": 13, "four_phonon_percent_of_heat_carrying_phonons_scattering": 6, "tunnelling_percent_of_conductivity": 12}, "structure": {"cell": {"a": 5.281, "b": 11.948, "c": 6.602, "beta": 107.19}, "sites": [["Ba", "2e", 0.2396, 0.25, 0.4758], ["Sc", "4f", 0.1518, 0.6018, 0.1777], ["Si", "2e", 0.427, 0.25, 0.0121], ["Si", "4f", 0.3028, 0.5537, 0.7104], ["O", "2e", 0.1238, 0.25, 0.8614], ["O", "2e", 0.6539, 0.25, 0.8928], ["O", "4f", 0.102, 0.5424, 0.8577], ["O", "4f", 0.1482, 0.6116, 0.4865], ["O", "4f", 0.4566, 0.0608, 0.6989], ["O", "4f", 0.4587, 0.1424, 0.1686]], "relaxed_in": "r²SCAN", "starting_structure": "a measured one from the Crystallography Open Database"}, "ground_state": {"method": "r²SCAN", "program": "dft", "energy_above_hull_meV_per_atom": 0, "magnetic_order": "none"}, "notes_on_the_results": {"notes": ["The direction of the lowest principal value lies along b.", "The conductivity would be 6% higher without four-phonon scattering, and unchanged in the relaxation-time approximation.", "Our own correction for the longest sound waves, which phono3py's mesh samples poorly, gives 17% of the conductivity.", "Tunnelling isn't calculated again for the mean values without four-phonon scattering, with one isotope of each element and in grains, but is held at 0.49 W/(m K).", "By the fitted force constants, the lowest optical mode at Γ is 81 cm⁻¹, with 92% of its kinetic energy on Ba; and the lowest mode of the waves that double the cell, at q = (0, 1/2, 0), is 45 cm⁻¹, moving the atoms mostly along c, with 33% of its kinetic energy on O, 31% on Ba, 18% on Sc and 17% on Si (11% on Si2).", "A separate calculation of its harmonic spectrum, by frozen waves, found no imaginary mode at its own wavevectors."]}, "run_times": {"this_property": ["Drawing of randomly displaced supercells: 4 s on 4 vCPUs (Intel Xeon).", "r²SCAN single point, 70 runs: from 9 s (96 atoms, 3 k-points) to 42 s (160 atoms, 6 k-points) on 16 vCPUs (AMD EPYC), summing to 20 min.", "r²SCAN single point, 4 runs (96 atoms, 2 k-points): 24 to 28 s each on 4 vCPUs (AMD EPYC), summing to 1.7 min.", "r²SCAN DFPT permittivity and Born charges with their ground state (32 atoms, 24 k-points, further k-points of its own for the field's response): 26 s on 16 vCPUs (AMD EPYC).", "phono3py and FourPhonon, phonon Boltzmann transport with three-phonon scattering and randomly sampled four-phonon processes, after a fit of force constants to given forces (32 atoms, 147 three-phonon q-points): 12 min on 16 vCPUs (AMD EPYC).", "Together these used 8.6 vCPU-hours."]}}